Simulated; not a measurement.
{"formula": "Y2PdPt3In2", "space_group": "P3m1", "property": "relaxed structure and formation energy", "method": {"name": "r²SCAN", "program": "our DFT code", "known_error": "On alloys and other crystals with few anions or none in our tests, it missed measured formation enthalpies by 0.05 eV per atom and volumes by 1.5% on average. Its competing phases and elements may have used any of our builds. Put on one zero, their energies agreed within 0.13 meV per atom in nine of ten, but about one magnetic run in fifty ended in another state."}, "notes": ["A learned potential took the relaxation's first steps, and DFT finished it. No distortion of lower symmetry was looked for, except any that an order of spins or orbitals brings, so the crystal may be unstable against one.", "The values with spin–orbit coupling rest on a further run, with no atom moved. All the others leave it out. In our tests on six compounds, our DFT code and VASP differed by 0.01 eV per atom on average in the coupling's effect on the formation energy.", "The hull is built from a list of measured and predicted phases of these elements, in the same method. Most of those were relaxed by a learned potential and then loosely by DFT, which in a few left the potential's cell as it was.", "In our tests the cohesive energies of 22 transition metals missed by 0.4 eV per atom on average, and a compound carries its elements' errors in proportion.", "The states at the Fermi level are averaged over about 0.1 eV.", "A label such as Y1 counts that element's sites, in the structure's order.", "The formation energy is relative to hcp Y (ferromagnetic in r²SCAN, unlike the real metal; the moments lower that metal by about 40 meV per Y atom), fcc Pd (ferromagnetic in r²SCAN, unlike the real metal; the moments lower that metal by about 10 meV per Pd atom), fcc Pt and tetragonal In.", "Our list of phases has no other structure of this formula, so none was compared."], "structure": {"cell": {"a": 4.553, "c": 8.999}, "sites": [["Y", "1a", 0, 0, 0], ["Y", "1b", "1/3", "2/3", 0.4949], ["Pd", "1a", 0, 0, 0.6612], ["Pt", "1a", 0, 0, 0.341], ["Pt", "1b", "1/3", "2/3", 0.1568], ["Pt", "1b", "1/3", "2/3", 0.8348], ["In", "1c", "2/3", "1/3", 0.2491], ["In", "1c", "2/3", "1/3", 0.7502]], "relaxed_in": "r²SCAN", "before_relaxation": {"source": "a calculated one from the Open Quantum Materials Database", "space_group": "P3m1", "cell": {"a": 4.601, "c": 9.002}, "sites": [["Y", "1a", 0, 0, 0], ["Y", "1b", "1/3", "2/3", 0.495], ["Pd", "1a", 0, 0, 0.6603], ["Pt", "1a", 0, 0, 0.3412], ["Pt", "1b", "1/3", "2/3", 0.1568], ["Pt", "1b", "1/3", "2/3", 0.8357], ["In", "1c", "2/3", "1/3", 0.2492], ["In", "1c", "2/3", "1/3", 0.7496]]}}, "values": {"formation_energy_eV_per_atom": -1.034, "energy_above_hull_meV_per_atom": 0, "cohesive_energy_eV_per_atom": 5.31, "band_gap_eV": 0.0, "states_at_fermi_level_per_eV_per_atom": 0.57, "unenhanced_sommerfeld_coefficient_mJ_per_K2_per_mol_of_atoms": 1.35, "density_g_per_cm3": 11.3, "volume_Å3_per_atom": 20.2, "magnetic_order": "none", "formation_energy_with_spin_orbit_eV_per_atom": -1.009, "band_gap_with_spin_orbit_eV": 0.0, "states_at_fermi_level_with_spin_orbit_per_eV_per_atom": 0.58, "dimensions_of_bonding": 3, "is_polar": true, "nearest_neighbours_Å": {"Pt–In": 2.74, "Pd–In": 2.75, "Y–Pt": 2.97}, "neighbours": {"Y1": "7 Pt (3 at 2.98, 3 at 3.02 and 1 at 3.07 Å), 1 Pd at 3.05 Å and 6 In (3 at 3.45 and 3 at 3.46 Å)", "Y2": "5 Pt (3 at 2.97, 1 at 3.04 and 1 at 3.06 Å), 3 Pd at 3.02 Å and 6 In (3 at 3.44 and 3 at 3.49 Å)", "Pd": "3 In at 2.75 Å, 4 Pt (1 at 2.88 and 3 at 3.06 Å) and 4 Y (3 at 3.02 and 1 at 3.05 Å)", "Pt1": "3 In at 2.76 Å, 1 Pd at 2.88 Å, 4 Y (3 at 2.97 and 1 at 3.07 Å) and 3 Pt at 3.11 Å", "Pt2": "3 In at 2.76 Å, 4 Pt (1 at 2.90 and 3 at 3.11 Å) and 4 Y (3 at 2.98 and 1 at 3.04 Å)", "Pt3": "3 In at 2.74 Å, 1 Pt at 2.90 Å, 4 Y (3 at 3.02 and 1 at 3.06 Å) and 3 Pd at 3.06 Å", "In1": "6 Pt at 2.76 Å and 6 Y (3 at 3.44 and 3 at 3.45 Å)", "In2": "3 Pt at 2.74 Å, 3 Pd at 2.75 Å and 6 Y (3 at 3.46 and 3 at 3.49 Å)"}, "lowest_mixture_of_other_formulas": [{"formula": "YPt2In", "space_group": "P6_3/mmc", "share_of_atoms": 0.5, "formation_energy_eV_per_atom": -1.073, "structure_is_from": "the Materials Project"}, {"formula": "YPdPtIn", "space_group": "P6_3mc", "share_of_atoms": 0.5, "formation_energy_eV_per_atom": -0.993, "structure_is_from": "OQMD"}], "energy_above_that_mixture_meV_per_atom": -1}, "notes_on_the_results": {"notes": ["The relaxed crystal is itself among the listed phases, one from OQMD.", "No lower state came from starting with parallel or opposed spins."]}, "run_times": {"relaxation_and_ground_state": ["The learned potential PET-MAD, first guess at the structure, which DFT may not use (8 atoms): 11 s on 4 vCPUs (AMD EPYC).", "Our DFT code, r²SCAN single point, 8 runs (8 atoms): from 12 s (256 k-points, light settings) to 39 s (726 k-points) on 4 vCPUs (AMD EPYC), summing to 2.9 min.", "Our DFT code, r²SCAN single point, 4 runs (16 atoms, 128 k-points, spin-polarised, light settings): 12 to 27 s each on 16 vCPUs (AMD EPYC), summing to 79 s.", "Our DFT code, r²SCAN relaxation (8 atoms, 288 k-points, 4 steps): 10 s on 16 vCPUs (AMD EPYC).", "Our DFT code, r²SCAN single point with band energies (8 atoms, 375 k-points, bands at 208 k-points): 15 s on 16 vCPUs (AMD EPYC).", "Our DFT code, r²SCAN single point with density of states (8 atoms, 196 k-points, 1,568-point k-mesh for the density of states): 10 s on 16 vCPUs (AMD EPYC).", "Our DFT code, r²SCAN+SOC single point with density of states (8 atoms, 196 k-points, 1,568-point k-mesh for the density of states): 31 s on 16 vCPUs (AMD EPYC).", "Together these used 51 vCPU-minutes."]}}